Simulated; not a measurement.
{"material": "amorphous Zr₅₆La₃₆Hf₈ oxide", "family": "amorphous high-κ oxides", "design": {"base": "Zr", "second": "Hf", "second_percent": 8, "third": "La", "third_percent": 36, "fourth": null, "fourth_percent": 0, "nitrogen": 0}, "nominal_atomic_percent": {"Hf": 2.84, "La": 12.77, "O": 64.54, "Zr": 19.86}, "method": "The learned potential PET-MAD-S 1.6 cooled 6 melts of about 100 atoms (starting temperature 4000 to 4400 K) at 87 to 870 K/ps, with its pressure corrected to DFT's, to 45% of their starting temperature, and then to 300 K in a few ps. r²SCAN+rVV10 then relaxed each glass's atoms and volume at 0 K. Springs kept the hot anions from pairing. So fast a quench leaves more disorder than a real glass has, and the composition may really crystallise or unmix. VASP then calculated the cells in r²SCAN+rVV10 at one k-point, without spin. A cell counts as relaxed if no force is over 0.15 eV/Å. A learned potential proposes how the ions follow a strain or a field, and directions in which it slides are pinned. That can leave one cell's modulus a fifth too high. The moduli are Voigt's averages, an upper bound. Neighbours are counted within 1.32 times the cation's usual distance to its three nearest anions, and their means are over the cations. The mean bond length averages each kind of bond's median. The formation energy is from the elements' crystals and molecules, whose runs had their own cutoff and k-meshes, with no correction. The electrons' responses are plain r²SCAN's. The spectrum is of independent electrons on a finer mesh, with the empty bands raised by HSE06's shift. Tauc's line is fitted where α is 30,000 to 200,000 per cm, and no gap is given where it ends well below the cells' lowest transitions. The index is at 633 nm, from ε∞ in a finite field, with that spectrum's dispersion.", "check_against_measurements": {"summary": "Against measurements on dense films and bulk glasses of oxides and oxynitrides, this method's mean error, and its root-mean-square error in a change, were: density 1% low and 5% (45 cases); Young's modulus 18% low and 21% (29 cases); index 1% high and 3% (34 cases); dielectric constant κ 3% low and 37% (76 cases); Tauc gap 13% low and 23% (31 cases, and 1 with no value). Over amorphous materials of all sorts, they were 1% high and 2% for 50 bond lengths, and 1% high and 13% for 53 coordination numbers. No formation energy or thermal conductivity was compared.", "properties": {"density": {"bar": "met", "least_change_taken_as_resolved": "12%"}, "Young's modulus": {"bar": "missed, with an error in a change of 21% (23% among films), against a bar of 11% and 64% for predicting no change", "least_change_taken_as_resolved": "26%"}, "refractive index": {"bar": "missed, with an error in a change of 4.1% among films, against a bar of 3.5% and 19% for predicting no change", "least_change_taken_as_resolved": "7%"}, "dielectric constant κ": {"bar": "missed, with an error in a change of 37% (45% among films), against a bar of 15% and 90% for predicting no change", "least_change_taken_as_resolved": "57%"}, "Tauc gap": {"bar": "missed, with an error in a change of 23%, against a bar of 9% and 39% for predicting no change", "least_change_taken_as_resolved": "26%"}, "mean bond length": {"bar": "missed, with an error in a change of 2.7% among films, against a bar of 2% and 22% for predicting no change", "least_change_taken_as_resolved": "4%"}, "mean coordination number": {"bar": "missed, with an error in a change of 13% (15% among films), against a bar of 10% and 69% for predicting no change", "least_change_taken_as_resolved": "17%"}}}, "known_limit": "In the comparison with measurements, five of nine films with much La or Zr had a calculated κ of 1.6 to 1.8 times the measured one, though two of LaLuO₃ had a third too little. So a rise in κ that comes from adding either may not be real.", "density_g_per_cm3": {"mean": 6.008, "standard_error": 0.045, "cells": 6}, "youngs_modulus_gpa": {"mean": 109.973, "standard_error": 2.983, "cells": 5}, "refractive_index": {"mean": 2.116, "standard_error": 0.007, "cells": 4}, "static_dielectric_constant": {"mean": 22.963, "standard_error": 0.724, "cells": 4}, "tauc_gap_ev": {"mean": 5.186, "standard_error": 0.032, "cells": 4}, "mean_coordination": {"mean": 6.58, "standard_error": 0.072, "cells": 6}, "mean_bond_length_angstrom": {"mean": 2.269, "standard_error": 0.006, "cells": 6}, "formation_energy_ev_per_atom": {"mean": -3.715, "standard_error": 0.008, "cells": 6}, "reuss_lower_bound_on_youngs_modulus_gpa": 98.78, "neighbours": {"Hf": {"O": {"number": 5.941, "median_distance_angstrom": 2.076}}, "La": {"O": {"number": 7.461, "median_distance_angstrom": 2.507}}, "O": {"Hf": {"number": 0.262, "median_distance_angstrom": 2.076}, "La": {"number": 1.469, "median_distance_angstrom": 2.507}, "Zr": {"number": 1.883, "median_distance_angstrom": 2.11}}, "Zr": {"O": {"number": 6.109, "median_distance_angstrom": 2.11}}}, "spectrum": {"note": "Near and below the gap it includes the defect states that so fast a quench leaves.", "photon_energy_ev": [4.2, 4.7, 5.2, 5.7, 6.2, 6.7, 7.2, 7.7, 8.2], "epsilon_2": [0.0, 0.0, 0.056, 0.456, 1.618, 3.437, 4.96, 5.49, 5.37]}, "notes_on_the_results": {"remarks": ["1 of the 6 melts showed Bragg peaks at first, and ended amorphous only when cooled again, faster.", "Cell 6 gave no elastic constants. They came out unstable, which this method's noise can cause.", "HSE06's highest filled and lowest empty levels at Γ, which may be a defect's, lie 5.02, 4.86, 4.86, 5.01 eV apart in the cells. It puts the six levels on each side of the gap 1.11 eV further apart, on average, than r²SCAN does.", "Tauc's line is fitted to the cells' mean r²SCAN spectrum of independent electrons, raised by that much, where α is 30,000 to 200,000 cm⁻¹. α first reaches 10,000 cm⁻¹ at 5.30 eV and 100,000 cm⁻¹ at 5.95 eV.", "The cells' own indices are 2.113, 2.114, 2.101, 2.135, and those cells' mean density is 6.020 g/cm³."]}, "run_times": ["melt and quench on the learned potential PET-MAD-S 1.6 (with VASP's single points, to correct its pressure), 6 runs (96 to 104 atoms): 6,979 to 11,351 s each on 4 vCPUs (AMD EPYC).", "r²SCAN+rVV10 relaxation in VASP, 6 runs (96 to 104 atoms): 414 to 982 s each on 16 vCPUs (AMD EPYC, Intel Xeon).", "r²SCAN response to a field in VASP, 4 runs (99 to 104 atoms): 2,636 to 5,887 s each on 16 vCPUs (AMD EPYC).", "r²SCAN+rVV10 force constants in VASP, 4 runs (99 to 104 atoms): 734 to 1,305 s each on 16 vCPUs (AMD EPYC).", "r²SCAN+rVV10 elastic constants in VASP, 5 runs (99 to 104 atoms): 1,178 to 2,283 s each on 16 vCPUs (AMD EPYC, Intel Xeon).", "HSE06 levels in VASP, 4 runs (99 to 104 atoms): 374 to 587 s each on 16 vCPUs (AMD EPYC, Intel Xeon).", "r²SCAN optical spectrum in VASP, 4 runs (99 to 104 atoms): 1,081 to 1,777 s each on 16 vCPUs (AMD EPYC, Intel Xeon).", "r²SCAN response to a field in VASP (again, by damped steps, as the Born charges had missed their sum rule) (101 atoms): 7,551 s on 16 vCPUs (AMD EPYC).", "r²SCAN+rVV10 elastic constants in VASP, with no result: 1,789 s on 16 vCPUs (AMD EPYC)."]}